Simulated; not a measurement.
{"material": "amorphous Si₃₆H₃₅N₂₉ at 2.274 g/cm³", "nominal_atomic_percent": {"H": 35.0, "N": 29.0, "Si": 36.0}, "how_its_cells_were_made": "Learned potentials (NEPs) cooled 6 melts of about 131 atoms (starting temperature 3300 to 3600 K) at 7.1 to 30 K/ps, at the stated density. Of several coolings of each, the amorphous one of lowest energy was annealed by the learned potential PET-MAD. The amorphous ones were 6 from the NEP fitted to PBEsol. VASP, in r²SCAN+rVV10 without spin, then relaxed each glass's atoms at 0 K. Springs hindered gas molecules from forming while it was hot. The density is an input. So fast a quench leaves far more dangling bonds than a real film has, and the composition may really crystallise or unmix.", "cell": "Number 3 of 6. One cell's values scatter about the glass's.", "atoms_in_the_cell": {"H": 46, "N": 38, "Si": 48}, "structure": {"method": "A learned potential's quench, last relaxed in r²SCAN+rVV10 by our DFT code.", "cubic_cell_side_angstrom": 11.205, "positions_angstrom": {"H": [[2.2, 10.04, 0.52], [8.07, 8.62, 1.06], [10.56, 10.37, 8.6], [6.49, 4.48, 8.41], [3.49, 6.57, 8.62], [8.07, 7.77, 6.06], [5.13, 4.22, 10.02], [2.87, 5.04, 10.87], [2.8, 8.39, 7.29], [6.93, 0.67, 11.02], [5.66, 7.09, 2.13], [6.12, 9.11, 6.97], [3.32, 8.77, 2.07], [5.95, 6.67, 7.58], [2.74, 4.37, 8.64], [8.69, 0.75, 4.87], [3.33, 10.36, 6.02], [11.01, 1.47, 7.17], [9.07, 8.8, 8.09], [2.76, 4.27, 2.68], [9.21, 10.73, 10.07], [10.61, 6.76, 9.01], [5.08, 9.88, 1.72], [10.65, 7.18, 5.94], [8.73, 11.12, 3.08], [9.02, 0.28, 7.56], [10.73, 11.18, 5.4], [3.74, 8.84, 0.32], [4.48, 7.73, 5.94], [0.89, 6.04, 9.98], [0.88, 10.37, 6.74], [3.73, 11.16, 10.48], [0.21, 8.28, 7.76], [9.88, 10.12, 1.22], [2.33, 7.36, 0.14], [3.91, 11.17, 1.65], [7.3, 10.18, 2.1], [6.22, 7.09, 4.55], [8.58, 8.43, 10.3], [9.42, 9.71, 6.19], [6.96, 1.49, 2.1], [7.35, 1.37, 8.89], [4.78, 6.84, 10.6], [6.13, 8.75, 11.14], [9.86, 7.12, 0.28], [0.12, 9.1, 10.79]], "N": [[9.44, 4.48, 1.61], [2.12, 1.84, 1.51], [0.94, 5.58, 1.4], [1.87, 9.9, 9.09], [4.31, 4.8, 6.86], [7.09, 4.86, 5.95], [1.45, 5.9, 6.96], [7.11, 5.0, 3.1], [9.73, 5.18, 7.26], [9.73, 1.99, 9.36], [7.46, 6.04, 0.58], [6.81, 2.53, 4.5], [6.72, 0.47, 6.48], [7.21, 3.28, 0.18], [2.35, 2.11, 7.21], [5.76, 11.17, 4.01], [0.33, 3.4, 2.95], [0.82, 5.82, 4.22], [4.46, 2.02, 5.67], [4.79, 4.46, 4.27], [4.67, 2.06, 0.19], [4.45, 2.24, 2.9], [0.45, 3.77, 8.59], [8.67, 2.66, 6.64], [9.22, 1.29, 0.85], [5.04, 4.61, 1.4], [4.8, 1.33, 8.5], [2.43, 2.12, 9.94], [9.45, 4.59, 4.52], [0.38, 0.47, 10.85], [8.99, 6.9, 2.76], [1.65, 1.43, 4.48], [0.0, 0.53, 2.87], [9.31, 4.74, 10.01], [3.66, 10.7, 6.92], [0.18, 3.22, 0.05], [4.64, 9.03, 9.08], [0.39, 3.6, 5.82]], "Si": [[8.63, 7.27, 1.1], [3.99, 1.32, 10.01], [3.81, 1.42, 1.58], [0.87, 6.97, 5.57], [6.25, 5.77, 1.82], [8.74, 4.33, 6.12], [0.52, 9.7, 8.0], [1.77, 6.0, 11.16], [5.22, 8.18, 4.65], [7.74, 1.6, 5.61], [1.29, 1.89, 0.02], [9.9, 0.74, 10.55], [5.36, 1.6, 4.22], [3.27, 9.51, 8.15], [11.12, 4.18, 1.47], [8.79, 5.23, 3.06], [0.63, 11.17, 4.42], [9.64, 1.62, 7.67], [5.99, 5.23, 7.23], [6.23, 9.38, 8.45], [6.31, 10.25, 5.41], [3.01, 5.61, 7.63], [3.9, 3.71, 5.54], [1.85, 2.69, 5.63], [3.86, 1.2, 7.04], [11.16, 4.34, 4.35], [10.46, 3.47, 9.81], [5.49, 3.57, 0.1], [6.04, 9.86, 2.84], [9.75, 0.13, 2.05], [0.19, 4.69, 7.16], [1.66, 9.01, 4.56], [8.12, 8.05, 8.94], [0.4, 8.76, 2.59], [1.93, 2.96, 8.59], [6.48, 4.23, 4.46], [4.8, 8.33, 10.65], [1.28, 6.63, 2.75], [8.34, 4.58, 0.25], [1.18, 10.13, 10.67], [3.29, 7.93, 3.29], [4.19, 3.95, 2.75], [9.71, 8.19, 3.63], [9.36, 6.0, 8.78], [8.39, 9.05, 5.33], [1.07, 1.87, 2.9], [6.39, 0.53, 8.17], [7.53, 1.66, 0.76]]}}, "density": {"method": "It's an input.", "g_per_cm3": 2.27}, "pressure": {"method": "The static pressure at that density, in r²SCAN+rVV10 by our DFT code.", "known_error": "It was within 1.5 GPa of VASP's in 19 films. It depends on the quench, and isn't a prediction of a deposited film's stress.", "gpa": 2.4}, "thermal_conductivity": {"method": "Calculated by the harmonic theory of Allen and Feldman, in r²SCAN+rVV10 without spin, by our plane-wave PAW DFT code. That relaxed the cell's atoms again at its volume, to 0.003 eV/Å, and found its force constants by perturbation theory, at 500 eV and the k-point (¼, ¼, ¼). They were interpolated to 4×4×4 wavevectors, with the long-ranged forces of the Born charges. A mode's diffusivity sums its couplings to the others by the heat flux, and we gave that sum's delta function a Gaussian's standard deviation of 1.7 meV, which is four spacings of the lower half of the modes. The modes have Bose–Einstein statistics, and the structure is frozen at every temperature. Anharmonicity, the long free paths of sound waves, any electrons' heat and a film's interfaces are left out.", "known_error": "It failed its check, and can read far too low. For 17 films of silicon nitride, silicon and carbon at room temperature, it gave a median 0.7 of the measured value, and 0.4 to 1.0 for eight in ten. It told them apart no better than one constant does. Hydrogenated silicon came out at a third of the measured value, and a bulk diamond-like carbon at under a tenth. Three carbon films read 0.8 to 1.5 at room temperature, and 0.4 to 0.9 at 100 K.", "at_300_k_w_per_m_k": 0.785, "along_x_y_and_z_at_300_k_w_per_m_k": [0.837, 0.556, 0.96], "by_temperature_w_per_m_k": {"100 K": 0.352, "150 K": 0.512, "200 K": 0.628, "250 K": 0.716, "300 K": 0.785, "400 K": 0.88, "500 K": 0.94, "600 K": 0.978}}, "dielectric_response": {"method": "Perturbation theory in r²SCAN+rVV10 by our DFT code, on a shifted 2×2×2 mesh, with the ions' part from the harmonic modes at Γ. One soft mode can dominate that part in a cell.", "known_error": "These weren't checked against measurements, and defect levels in a quenched cell's gap can inflate them. In 16 cells the electronic constant was a median 7% above that of a method in VASP, and the static one 11%.", "electronic_dielectric_constant": 4.84, "static_dielectric_constant": 7.79, "mean_born_charges_e": {"H": -0.45, "N": -2.55, "Si": 2.45}}, "run_times": ["r²SCAN+rVV10 relaxation, perturbation theory with a field and Allen–Feldman sums in our DFT code (132 atoms): 878 s on 16 vCPUs (AMD EPYC)."]}